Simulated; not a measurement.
{"formula": "Ca4LaIn5", "space_group": "P4/mmm", "property": "electric field gradients and quadrupole couplings", "method": {"name": "r²SCAN", "program": "dft", "known_error": "In our tests on 74 crystals, 83 quadrupole couplings of various elements lay typically 10% from the measured ones, and within 25% four times in five, though small ones can be far off."}, "notes": ["Spin–orbit coupling is left out, which can move the gradients at and beside In. In our tests it moved some heavy elements' by next to nothing, and Bi's in Bi₂Se₃ by over half."], "caution": "Some of these results are doubtful; see the notes after them.", "structure": {"cell": {"a": 3.852, "c": 19.42}, "sites": [["Ca", "2g", 0, 0, 0.2055], ["Ca", "2g", 0, 0, 0.4014], ["La", "1a", 0, 0, 0], ["In", "1d", 0.5, 0.5, 0.5], ["In", "2h", 0.5, 0.5, 0.1074], ["In", "2h", 0.5, 0.5, 0.3027]], "relaxed_in": "r²SCAN", "starting_structure": "a calculated one from the Alexandria database"}, "values": {"sites": null}, "ground_state": {"method": "r²SCAN", "program": "dft", "energy_above_hull_meV_per_atom": 10, "magnetic_order": "none"}, "notes_on_the_results": {"notes": ["The gradients are for atoms at rest. Vzz is the tensor's principal value of largest size, in 10²¹ V/m², and η its asymmetry. C_Q is the size of eQVzz/h, for ¹¹⁵In, which has spin 9/2 and Q = +772 mb (Stone, IAEA, INDC(NDS)-0833, 2021). A site's number counts its element's sites in the structure's order. None is given as a value, since a gradient at In didn't settle.", "The gradient at In1 didn't settle, since its Vzz of about −0.40 changes by 0.32 on a coarser mesh of k-points.", "At In2, Vzz = −1.01 along c and η = 0, so ¹¹⁵In has C_Q = 18.8 MHz and its highest NQR line at 3.13 MHz. A coarser mesh of k-points changes it by 23%.", "The gradient at In3 didn't settle, since its Vzz of about +0.20 changes by 0.15 on a coarser mesh of k-points.", "By Löwdin's projections, In2's p orbital along the axis of Vzz holds 0.76 electrons, and the two across it 0.75 each on average. These counts move charge from anions to cations, so they compare only between sites with like neighbours, and to about 0.03 electron. In our tests an imbalance of under 0.2 electron followed the gradient poorly.", "Vzz at other sites: Ca1 −0.05, Ca2 −0.03, La +0.02. Vzz at La is unsure, since it changes much with the k-points.", "At another element's site that isn't called unsure, a coarser mesh of k-points may change the gradient by up to a quarter, or by 0.04 × 10²¹ V/m² where it is small."]}, "run_times": {"this_property": ["r²SCAN single point with electric field gradients, 2 runs (10 atoms): 12 s (676 k-points) and 18 s (1,350 k-points) on 16 vCPUs (AMD EPYC).", "r²SCAN single point (10 atoms, 324 k-points): 34 s on 4 vCPUs (AMD EPYC).", "Together these used 10 vCPU-minutes."]}}